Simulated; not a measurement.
{"material": "Fe(110) on BaWO₄(001) (scheelite structure)", "family": "metal films on oxides and halides", "design": {"metal": "Fe(110)", "substrate": "BaWO4(001)"}, "interface": "Fe(110) on BaWO₄(001) (scheelite structure)", "metal_structure": "bcc", "model": "A clean film on a clean face, at 0 K. It is strained to a common cell with at least six of its atoms to a layer, and never to a smaller one or a multiple of that, even where the two lattices match, so it usually meets the face at many different sites. The work of adhesion is the work to part them, or twice the metal's surface energy if that is less. The contact angle follows from it by the Young–Dupré equation.", "method": "r²SCAN+rVV10 with PAW at 450 eV, in the DFT code. The learned potential PET-MAD searched for the face's reconstruction and the film's placing, and DFT relaxed the lowest that it found, with the ceramic's lower half held and the film's outer layers rigid. There is no dipole correction. Each material's crystal and surface energy, and an insulator's band edges, were calculated once beforehand, and aren't among this design's timed runs.", "check_against_measurements": {"summary": "The work of adhesion was compared with published wetting, mostly read at second hand (Harding 1970, Ogino 1973, Li 1992, Gladkikh 2015, and others). Nearly all is of liquid drops, whose works were divided by 0.78, the median ratio of the liquids' measured tensions to the calculated surface energies. On 46 pairs, changes were 0.73 J/m² off, against 0.84 for predicting none, but changes of substrate alone were no better than predicting none, and Fe, Co and Ni on silica came out about 1 J/m² too low. So the least change is supported only for a change of metal. A single contact angle, fitted to all pairs, does better, at 0.60. Pairs that reacted in the laboratory were left out, though some are allowed here, such as Ti on MgO. The angle was not scored, and the height and the barrier are unchecked. Three pairs that were found later, on Y₂O₃ and BaTiO₃, were missed by 0.4 to 0.6 J/m², and leave those figures nearly as they are. Only 16 of the listed crystals were compared, so the rest are unchecked, as are films of Sb, Bi and compounds.", "properties": {"work of adhesion": {"bar": "missed, with an error in a change of 0.73 J/m² where at most 0.45 was allowed, and 73% of signs right where 80% were needed", "least_change_taken_as_resolved": "0.8 J/m²"}}, "failed": {"a work of adhesion's change between two substrates": "an error in a change of 0.68 J/m², against a bar of 0.45 and 0.60 for predicting no change"}}, "warnings": ["PET-MAD has no spin and distorts iron films, so this placing is little better than random. A defect left in the film can lower the work by about 0.25 J/m².", "The pair was screened for reactions by a potential with no spin, which can miss this metal's.", "There is no Hubbard U, and no spin unless the metal is a magnet, so electrons that pass to the oxide's cations are poorly described."], "work_of_adhesion_J_per_m2": 1.08, "work_to_part_J_per_m2": 1.08, "work_to_part_before_sides_relax_J_per_m2": 2.02, "work_to_part_by_PET_MAD_J_per_m2": 1.02, "given_back_as_sides_relax_J_per_m2": {"film": 0.06, "ceramic": 0.88}, "contact_angle_degrees": 128, "metal_surface_energy_J_per_m2": 2.84, "ceramic_surface_energy_mean_of_both_faces_J_per_m2": 0.58, "first_layer_above_highest_ceramic_atom_angstrom": 1.51, "first_layer_to_nearest_ceramic_atom": {"Fe–O": {"least_angstrom": 1.94, "mean_angstrom": 2.43, "film_atoms": 16, "film_atoms_near_the_least": 11, "near_means_within_angstrom": 0.35}, "Fe–Ba": {"least_angstrom": 3.1, "mean_angstrom": 3.72, "film_atoms": 16, "film_atoms_near_the_least": 4, "near_means_within_angstrom": 0.35}, "Fe–W": {"least_angstrom": 2.61, "mean_angstrom": 3.3, "film_atoms": 16, "film_atoms_near_the_least": 4, "near_means_within_angstrom": 0.35}}, "in_the_top_angstrom_of_a_cell_of_the_bare_face": "2 O and 1 Ba", "area_angstrom2": 94.6, "film_principal_strains": [0.0431, -0.0166], "angle_as_laid_between_film_shortest_in_plane_bond_and_face_shortest_repeat_degrees": 33.7, "k_mesh": [5, 2, 1], "electron_barrier_with_HSE06_edges_eV": 1.74, "ceramic_HSE06_gap_on_its_mesh_eV": 6.33, "barrier_range_over_the_middle_atoms_eV": 0.79, "barrier_definition": "The bulk's HSE06 conduction edge, lined up on the electrostatic potential at the slab's middle atoms, less the slab's r²SCAN+rVV10 Fermi level. The range is the span of those atoms' line-ups. That span is between single sites of a thin, relaxed slab, and isn't the mean's error. In 173 test designs the innermost atoms alone moved the mean by at most about 0.25 eV.", "bulk_HSE06_and_r2SCAN_edges_seconds_on_16_CPUs": 168, "crystals": ["BaWO₄ is indexed in I41/a, with a = 5.615 Å, c = 12.570 Å, as DFT relaxed it. It started from the Materials Project's entry mp-19048, which PET-MAD relaxed first."], "structure_relaxed_by_PET_MAD": {"cell_angstrom": [[5.615, 0.0, 0.0], [0.0, 16.844, 0.0], [0.0, 0.0, 29.905]], "elements": ["O", "O", "O", "O", "O", "O", "Ba", "Ba", "Ba", "W", "W", "W", "O", "O", "O", "O", "O", "O", "O", "O", "O", "O", "O", "O", "Ba", "Ba", "Ba", "W", "W", "W", "O", "O", "O", "O", "O", "O", "O", "O", "O", "O", "O", "O", "Ba", "Ba", "Ba", "W", "W", "W", "O", "O", "O", "O", "O", "O", "O", "O", "O", "O", "O", "O", "Ba", "Ba", "Ba", "W", "W", "W", "O", "O", "O", "O", "O", "O", "Fe", "Fe", "Fe", "Fe", "Fe", "Fe", "Fe", "Fe", "Fe", "Fe", "Fe", "Fe", "Fe", "Fe", "Fe", "Fe", "Fe", "Fe", "Fe", "Fe", "Fe", "Fe", "Fe", "Fe", "Fe", "Fe", "Fe", "Fe", "Fe", "Fe", "Fe", "Fe", "Fe", "Fe", "Fe", "Fe", "Fe", "Fe", "Fe", "Fe", "Fe", "Fe", "Fe", "Fe", "Fe", "Fe", "Fe", "Fe", "Fe", "Fe", "Fe", "Fe", "Fe", "Fe", "Fe", "Fe", "Fe", "Fe", "Fe", "Fe", "Fe", "Fe", "Fe", "Fe"], "positions_angstrom": [[4.816, 1.609, 5.5], [4.816, 7.224, 5.5], [4.816, 12.839, 5.5], [0.796, 4.017, 5.501], [0.796, 9.631, 5.501], [0.796, 15.246, 5.501], [2.811, -0.0, 6.404], [2.811, 5.615, 6.404], [2.811, 11.229, 6.404], [0.002, 2.81, 6.517], [0.002, 8.425, 6.517], [0.002, 14.04, 6.517], [4.321, 3.636, 7.463], [4.321, 9.251, 7.463], [4.321, 14.866, 7.463], [1.304, 1.982, 7.453], [1.304, 7.596, 7.453], [1.304, 13.211, 7.453], [4.326, 0.741, 8.534], [4.326, 6.356, 8.534], [4.326, 11.971, 8.534], [1.295, 4.875, 8.536], [1.295, 10.49, 8.536], [1.295, 16.105, 8.536], [2.808, 2.806, 9.549], [2.808, 8.421, 9.549], [2.808, 14.036, 9.549], [0.001, 16.844, 9.524], [0.001, 5.614, 9.524], [0.001, 11.229, 9.524], [0.719, 1.291, 10.527], [0.719, 6.906, 10.527], [0.719, 12.521, 10.527], [4.896, 4.324, 10.527], [4.896, 9.938, 10.527], [4.896, 15.553, 10.527], [2.127, 4.275, 11.816], [2.15, 9.87, 11.757], [2.018, 15.549, 11.667], [3.492, 1.34, 11.797], [3.564, 6.924, 11.731], [3.474, 12.6, 11.752], [-0.014, 2.804, 12.76], [0.02, 8.464, 12.697], [-0.007, 13.999, 12.68], [2.738, 16.827, 12.673], [2.847, 5.63, 12.719], [2.821, 11.232, 12.69], [1.418, 0.624, 13.689], [1.552, 6.391, 13.674], [1.489, 11.841, 13.694], [4.164, 4.999, 13.75], [4.169, 10.637, 13.684], [4.005, 16.038, 13.643], [1.61, 3.664, 15.221], [1.598, 8.973, 15.361], [1.32, 14.365, 15.165], [4.003, 2.004, 15.206], [4.408, 8.198, 15.286], [4.094, 13.501, 15.453], [-0.142, -0.247, 15.799], [0.091, 5.803, 15.819], [0.043, 11.216, 15.88], [2.74, 2.724, 16.229], [2.995, 8.466, 16.332], [2.662, 14.112, 16.303], [3.791, 4.029, 17.173], [3.481, 10.187, 17.112], [3.083, 15.836, 16.742], [1.657, 1.348, 16.778], [2.623, 6.718, 16.795], [2.033, 12.544, 17.219], [7.203, 17.925, 18.661], [5.686, 15.587, 18.91], [6.947, 21.91, 18.967], [5.66, 19.828, 18.893], [4.293, 17.726, 18.911], [8.574, 15.603, 18.635], [7.074, 26.1, 18.891], [5.81, 24.07, 18.886], [4.413, 21.976, 18.733], [8.762, 19.943, 18.711], [6.905, 30.371, 18.674], [5.703, 28.149, 19.065], [4.139, 26.199, 18.713], [8.426, 24.008, 18.659], [4.525, 30.394, 18.899], [8.458, 28.243, 18.547], [8.392, 17.155, 20.522], [7.218, 15.049, 20.518], [8.63, 21.421, 20.58], [7.24, 19.325, 20.519], [5.849, 17.24, 20.547], [4.191, 15.118, 20.575], [8.587, 25.556, 20.556], [7.198, 23.528, 20.603], [5.579, 21.389, 20.613], [4.244, 19.265, 20.618], [8.433, 29.798, 20.515], [7.287, 27.7, 20.572], [5.583, 25.676, 20.56], [4.275, 23.501, 20.516], [5.806, 29.84, 20.658], [4.121, 27.728, 20.562], [7.12, 17.897, 22.387], [5.716, 15.792, 22.387], [7.12, 22.108, 22.387], [5.716, 20.003, 22.387], [4.313, 17.897, 22.387], [8.524, 15.792, 22.387], [7.12, 26.319, 22.387], [5.716, 24.214, 22.387], [4.313, 22.108, 22.387], [8.524, 20.003, 22.387], [7.12, 30.53, 22.387], [5.716, 28.425, 22.387], [4.313, 26.319, 22.387], [8.524, 24.214, 22.387], [4.313, 30.53, 22.387], [8.524, 28.425, 22.387], [8.524, 17.897, 24.405], [7.12, 15.792, 24.405], [8.524, 22.108, 24.405], [7.12, 20.003, 24.405], [5.716, 17.897, 24.405], [4.313, 15.792, 24.405], [8.524, 26.319, 24.405], [7.12, 24.214, 24.405], [5.716, 22.108, 24.405], [4.313, 20.003, 24.405], [8.524, 30.53, 24.405], [7.12, 28.425, 24.405], [5.716, 26.319, 24.405], [4.313, 24.214, 24.405], [5.716, 30.53, 24.405], [4.313, 28.425, 24.405]]}, "structure_relaxed_by_DFT": {"cell_angstrom": [[5.615, 0.0, 0.0], [0.0, 16.844, 0.0], [0.0, 0.0, 29.905]], "elements": ["O", "O", "O", "O", "O", "O", "Ba", "Ba", "Ba", "W", "W", "W", "O", "O", "O", "O", "O", "O", "O", "O", "O", "O", "O", "O", "Ba", "Ba", "Ba", "W", "W", "W", "O", "O", "O", "O", "O", "O", "O", "O", "O", "O", "O", "O", "Ba", "Ba", "Ba", "W", "W", "W", "O", "O", "O", "O", "O", "O", "O", "O", "O", "O", "O", "O", "Ba", "Ba", "Ba", "W", "W", "W", "O", "O", "O", "O", "O", "O", "Fe", "Fe", "Fe", "Fe", "Fe", "Fe", "Fe", "Fe", "Fe", "Fe", "Fe", "Fe", "Fe", "Fe", "Fe", "Fe", "Fe", "Fe", "Fe", "Fe", "Fe", "Fe", "Fe", "Fe", "Fe", "Fe", "Fe", "Fe", "Fe", "Fe", "Fe", "Fe", "Fe", "Fe", "Fe", "Fe", "Fe", "Fe", "Fe", "Fe", "Fe", "Fe", "Fe", "Fe", "Fe", "Fe", "Fe", "Fe", "Fe", "Fe", "Fe", "Fe", "Fe", "Fe", "Fe", "Fe", "Fe", "Fe", "Fe", "Fe", "Fe", "Fe", "Fe", "Fe"], "positions_angstrom": [[4.816, 1.609, 5.5], [4.816, 7.224, 5.5], [4.816, 12.839, 5.5], [0.796, 4.017, 5.501], [0.796, 9.631, 5.501], [0.796, 15.246, 5.501], [2.811, -0.0, 6.404], [2.811, 5.615, 6.404], [2.811, 11.229, 6.404], [0.002, 2.81, 6.517], [0.002, 8.425, 6.517], [0.002, 14.04, 6.517], [4.321, 3.636, 7.463], [4.321, 9.251, 7.463], [4.321, 14.866, 7.463], [1.304, 1.982, 7.453], [1.304, 7.596, 7.453], [1.304, 13.211, 7.453], [4.326, 0.741, 8.534], [4.326, 6.356, 8.534], [4.326, 11.971, 8.534], [1.295, 4.875, 8.536], [1.295, 10.49, 8.536], [1.295, 16.105, 8.536], [2.808, 2.806, 9.549], [2.808, 8.421, 9.549], [2.808, 14.036, 9.549], [0.001, 16.844, 9.524], [0.001, 5.614, 9.524], [0.001, 11.229, 9.524], [0.719, 1.291, 10.527], [0.719, 6.906, 10.527], [0.719, 12.521, 10.527], [4.896, 4.324, 10.527], [4.896, 9.938, 10.527], [4.896, 15.553, 10.527], [2.112, 4.284, 11.718], [2.065, 9.885, 11.641], [2.04, 15.535, 11.636], [3.543, 1.329, 11.679], [3.584, 6.914, 11.605], [3.478, 12.565, 11.691], [0.023, 2.825, 12.777], [-0.013, 8.443, 12.723], [-0.043, 14.006, 12.722], [2.788, 16.84, 12.598], [2.859, 5.637, 12.612], [2.761, 11.212, 12.608], [1.499, 0.681, 13.614], [1.59, 6.417, 13.576], [1.433, 11.818, 13.618], [4.19, 5.021, 13.623], [4.058, 10.528, 13.606], [4.07, 16.107, 13.585], [1.762, 3.83, 15.133], [1.336, 8.85, 15.283], [1.247, 14.413, 15.081], [4.26, 2.244, 15.156], [4.122, 8.045, 15.229], [3.945, 13.291, 15.243], [-0.03, -0.117, 15.726], [0.054, 5.871, 15.672], [-0.08, 11.164, 15.728], [2.913, 2.904, 16.14], [2.758, 8.462, 16.31], [2.623, 14.058, 16.17], [3.907, 4.298, 17.085], [3.26, 10.154, 17.001], [3.247, 15.758, 16.473], [1.906, 1.423, 16.516], [2.22, 6.786, 17.034], [1.853, 12.573, 17.15], [7.478, 18.119, 18.452], [6.044, 15.977, 18.809], [7.41, 22.296, 18.626], [6.076, 20.148, 18.672], [4.625, 18.044, 18.792], [8.829, 15.894, 18.426], [7.427, 26.504, 18.693], [6.026, 24.412, 18.669], [4.692, 22.214, 18.675], [8.83, 20.166, 18.695], [7.382, 30.743, 18.703], [6.032, 28.634, 18.726], [4.659, 26.472, 18.623], [8.921, 24.321, 18.704], [4.657, 30.72, 18.738], [8.874, 28.63, 18.542], [8.824, 18.064, 20.667], [7.474, 15.95, 20.665], [8.848, 22.264, 20.662], [7.438, 20.162, 20.681], [6.07, 18.051, 20.665], [4.6, 15.964, 20.669], [8.859, 26.471, 20.664], [7.452, 24.38, 20.671], [6.053, 22.266, 20.67], [4.641, 20.153, 20.679], [8.846, 30.694, 20.677], [7.464, 28.585, 20.659], [6.04, 26.487, 20.668], [4.652, 24.372, 20.687], [6.035, 30.701, 20.705], [4.617, 28.588, 20.653], [7.446, 18.054, 22.688], [6.042, 15.948, 22.688], [7.446, 22.265, 22.688], [6.042, 20.159, 22.688], [4.638, 18.054, 22.688], [8.849, 15.948, 22.688], [7.446, 26.476, 22.688], [6.042, 24.37, 22.688], [4.638, 22.265, 22.688], [8.849, 20.159, 22.688], [7.446, 30.687, 22.688], [6.042, 28.581, 22.688], [4.638, 26.476, 22.688], [8.849, 24.37, 22.688], [4.638, 30.687, 22.688], [8.849, 28.581, 22.688], [8.849, 18.054, 24.706], [7.446, 15.948, 24.706], [8.849, 22.265, 24.706], [7.446, 20.159, 24.706], [6.042, 18.054, 24.706], [4.638, 15.948, 24.706], [8.849, 26.476, 24.706], [7.446, 24.37, 24.706], [6.042, 22.265, 24.706], [4.638, 20.159, 24.706], [8.849, 30.687, 24.706], [7.446, 28.581, 24.706], [6.042, 26.476, 24.706], [4.638, 24.37, 24.706], [6.042, 30.687, 24.706], [4.638, 28.581, 24.706]]}, "notes_on_the_results": {"warnings": ["The ceramic's top, from which the height is taken, is at its highest O, and 0.43 Å above the bare face's. Of the atoms in its outer 1 Å, 4 of 6 O have risen by 0.29 to 0.43 Å, 3 of 3 W have risen by 0.45 to 0.62 Å, 2 of 6 O have sunk by 0.20 to 0.24 Å and 2 of 3 Ba have sunk by 0.10 to 0.15 Å. The rest have kept their heights within 0.1 Å."]}, "run_times": ["search of a film's placings with PET-MAD (136 atoms): 169 s on 16 vCPUs (AMD EPYC).", "r²SCAN+rVV10 relaxation of a slab, 2 runs (136 atoms): 1,009 to 3,840 s each on 60 vCPUs (AMD EPYC, Intel Xeon).", "r²SCAN+rVV10 relaxation of a slab, 5 runs (64 to 72 atoms): 63 to 1,142 s each on 16 vCPUs (AMD EPYC, Intel Xeon).", "r²SCAN+rVV10 levels of a slab (136 atoms): 253 s on 60 vCPUs (Intel Xeon)."]}